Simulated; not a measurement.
{"material": "amorphous Hf₂Si₂O₅N₂", "defect": "interstitial N", "method": "These results are calculated by density functional theory, in the hybrid HSE06 unless a key names another functional. The film is modelled by 6 periodic cells, with no surface, which were chosen from 12 for a low energy, a wide gap and few dangling bonds. First the learned potential PET-MAD-S 1.6 quenched them from the melt at about 70 K/ps, with springs to keep hot anions from pairing. r²SCAN then aged each by keeping whichever of over 100 local disturbances lowered it, and r²SCAN+rVV10 relaxed it to zero stress. Plain r²SCAN then relaxed its atoms once more. Each site is a random hollow of a cell. The film only relaxes about the defect, and isn't melted or annealed with it. The search can move the defect by a bond or more, and to another place at each charge. Our plane-wave PAW DFT code relaxed each charge at fixed volume and spin, first in r²SCAN (500 eV) from distorted starts and from the neighbouring charges' structures, and then in HSE06 (450 eV) from the best of those, at Γ. Spin–orbit coupling and zero-point motion are left out. Charged cells have Kumagai and Oba's correction, and vertical levels that of Gake et al., both in our own code, with the film's dielectric constants from perturbation theory in r²SCAN, at Γ in one to three of its cells.", "known_error": "In our tests, mostly on vacancies, H and main-group guests in oxides and nitrides, a site's thermodynamic level in HSE06 moved by 0.05 eV in VASP at the same structures (root mean square), by 0.2 in a cell four times as large, and by 0.2 with 60% more starts, which moved a mean of six sites by 0.1. Most hardly moved, and a few by 1 eV or more. Those starts moved HSE06's vertical levels by 0.4 eV, and formation energies in both HSE06 and r²SCAN by 0.2, apart from two sites in Si₃N₄. Where we compared them, HSE06's gaps of such cells lay from about 1.5 eV under measured ones (SiO₂ and AlN) to about 1 over (Nb₂O₅), so whether a level near an edge is in a real film's gap isn't settled.", "check_against_measurements": "We found no measured level of an identified defect in an amorphous nitride. In HSE06, eleven vertical levels in amorphous oxides were 0.9 eV from measured absorption, photoemission and detrapping energies (root mean square), which misses our bar of 0.6, though an absorption also has the attraction that these leave out. The error in a change was 1.2 eV, against 2.1 for predicting none. HSE06's thermodynamic levels in two silicate glasses failed against redox potentials in melts: under 80% of pairs were in order, and changes were worse than predicting none. A melt compensates each charge and these cells don't, and the errors follow the defect's charge, by about 1 eV for each unit.", "definitions": "A level is the Fermi level at which two relaxed charges are equal in energy, whatever barrier lies between them. A vertical level keeps the atoms of its first charge, and has no attraction between electron and hole. Each method's edges are its own highest filled and lowest empty levels of the same cell with nothing added. They can be tail states, and they and the film's own traps can lie on the miscoordinated atoms that a fast quench leaves. U is the level at which a charge gains an electron less that at which it loses one. It is given only at sites where every carrier is on or beside the defect, so its mean needn't be the difference of the mean levels. A carrier counts as spread if under about half of it lies in a sphere of 15 atoms' volume. So small a cell can't hold a shallow, hydrogen-like state. A state with no unpaired electron is spin-restricted. Each method has its own state of each charge, which is the lowest that it found, except that one with a spread carrier has to be 0.7 eV lower to count, and one with a carrier trapped elsewhere 0.5 eV. Charges that weren't tried can be lower, as the film itself can trap further carriers. A bond is any contact within 0.45 Å of the covalent radii's sum that no third atom bridges at over 80°. Formation energies have the Fermi level at the method's own valence edge, and exchange atoms with N₂ molecules. They leave out what the glass itself gained, where undoing the defect shows a gain. An atom's spin or share is that in its Voronoi cell.", "charges_tried": ["+1", "0", "−1", "−2", "−3"], "site": "1 of 6", "place_angstrom": [1.7, 1.5, 6.1], "the_host_cells_atoms_by_number_of_bonds_in_r2scan": {"Hf": {"5": 2, "6": 12, "7": 4, "8": 2}, "N": {"3": 13, "4": 7}, "O": {"2": 14, "3": 32, "4": 4}, "Si": {"4": 19, "5": 1}}, "structure_before_relaxing_made_from_the_r2scan_host": {"lattice_angstrom": [[10.863, -0.011, -0.057], [-0.015, 11.334, -0.1], [-0.055, -0.101, 10.907]], "positions_angstrom": {"Hf1": [5.56, 5.99, 1.09], "Hf2": [10.49, 3.2, 0.88], "Hf3": [9.52, 10.22, 4.13], "Hf4": [1.74, 9.05, 3.22], "Hf5": [0.62, 1.36, 3.34], "Hf6": [0.44, 8.53, 8.6], "Hf7": [5.23, 2.88, 7.37], "Hf8": [8.93, 10.75, 7.78], "Hf9": [5.59, 2.89, 0.11], "Hf10": [8.07, 7.49, 9.51], "Hf11": [2.62, 6.98, -0.05], "Hf12": [9.38, 11.02, 0.49], "Hf13": [0.85, 6.94, 5.87], "Hf14": [4.26, 0.03, 8.98], "Hf15": [10.67, 5.39, 9.51], "Hf16": [6.47, 11.1, 5.69], "Hf17": [3.27, 2.99, 2.27], "Hf18": [4.59, 8.29, 8.82], "Hf19": [2.56, 3.46, 9.36], "Hf20": [7.2, 9.18, 2.26], "N21": [7.0, 2.75, 9.11], "N22": [5.1, 4.14, 2.03], "N23": [2.23, 5.58, 9.17], "N24": [4.67, 9.85, 10.13], "N25": [9.68, 6.85, 2.06], "N26": [2.04, 5.26, 6.29], "N27": [10.22, 7.36, 10.27], "N28": [6.91, 11.38, 7.78], "N29": [9.02, 3.53, 5.25], "N30": [5.99, 0.71, 10.44], "N31": [1.25, 2.93, 7.61], "N32": [9.37, 4.76, 0.18], "N33": [6.93, 4.03, 6.92], "N34": [4.03, 9.88, 7.51], "N35": [10.29, 5.86, 4.64], "N36": [5.71, 10.43, 1.79], "N37": [9.92, 0.91, 4.51], "N38": [3.99, 7.01, 7.16], "N39": [10.77, 8.49, 4.27], "N40": [1.44, 8.73, 6.78], "O41": [5.97, 8.06, 5.44], "O42": [4.52, 6.98, 10.51], "O43": [7.49, 5.12, 2.25], "O44": [2.63, 1.54, 3.88], "O45": [8.59, 0.45, 9.8], "O46": [7.48, 9.78, 0.13], "O47": [3.98, 4.35, 7.9], "O48": [4.36, 6.35, 4.48], "O49": [6.58, 3.48, 4.19], "O50": [6.21, 7.43, 2.85], "O51": [7.31, 10.29, 3.91], "O52": [8.21, 5.63, 8.79], "O53": [10.8, 1.52, 9.41], "O54": [7.52, 6.92, 0.5], "O55": [7.28, 5.79, 4.95], "O56": [7.12, 2.6, 1.53], "O57": [4.32, 2.18, 9.01], "O58": [5.87, 4.69, 10.51], "O59": [2.36, 0.46, 9.53], "O60": [0.76, 3.68, 10.27], "O61": [2.21, 8.35, 9.6], "O62": [2.5, 11.21, 5.72], "O63": [3.27, 2.7, 5.91], "O64": [0.99, 5.91, 0.66], "O65": [4.84, 1.06, 6.47], "O66": [6.5, 8.06, 8.6], "O67": [8.31, 7.91, 4.08], "O68": [3.19, 10.23, 2.58], "O69": [10.83, 6.69, 7.71], "O70": [9.93, 1.3, 1.49], "O71": [3.46, 3.32, 0.24], "O72": [1.38, 2.49, 1.76], "O73": [0.21, 10.65, 8.16], "O74": [9.12, 9.87, 2.11], "O75": [4.37, 1.33, 1.89], "O76": [9.16, 8.94, 8.51], "O77": [7.44, 1.4, 5.53], "O78": [3.6, 6.52, 1.88], "O79": [3.47, 8.83, 5.09], "O80": [0.75, 3.29, 4.92], "O81": [4.76, 11.59, 4.2], "O82": [8.56, 10.22, 5.97], "O83": [10.22, 3.71, 2.81], "O84": [2.68, 4.52, 3.42], "O85": [9.56, 3.7, 8.35], "O86": [0.22, 10.55, 10.66], "O87": [1.2, 8.28, 1.44], "O88": [1.98, 7.05, 3.89], "O89": [0.59, 10.74, 3.11], "O90": [9.6, 1.49, 7.09], "Si91": [9.81, 7.2, 3.74], "Si92": [3.15, 6.04, 3.4], "Si93": [1.84, 3.57, 6.14], "Si94": [4.4, 7.53, 5.61], "Si95": [0.8, 0.15, 9.53], "Si96": [2.78, 9.71, 6.39], "Si97": [9.0, 1.84, 5.51], "Si98": [4.45, 11.24, 2.57], "Si99": [10.89, 7.21, 0.93], "Si100": [6.84, 7.2, 4.36], "Si101": [6.62, 3.7, 2.58], "Si102": [10.59, 2.44, 8.05], "Si103": [8.58, 5.79, 1.21], "Si104": [3.05, 5.69, 7.61], "Si105": [5.96, 10.59, 0.13], "Si106": [7.14, 1.05, 9.25], "Si107": [7.87, 4.06, 8.36], "Si108": [10.3, 4.21, 4.35], "Si109": [3.53, 1.07, 5.26], "Si110": [7.45, 4.24, 5.35], "N111": [1.7, 1.5, 6.1]}}, "gap_in_hse06_ev": 4.63, "gap_in_r2scan_ev": 3.72, "levels": [{"charges": "+1/0", "above_valence_edge_in_hse06_ev": 1.65, "below_conduction_edge_in_hse06_ev": 2.98, "above_valence_edge_in_r2scan_ev": 1.08}, {"charges": "0/−1", "above_valence_edge_in_hse06_ev": 1.77, "below_conduction_edge_in_hse06_ev": 2.87, "above_valence_edge_in_r2scan_ev": 1.18}, {"charges": "−1/−2", "above_valence_edge_in_hse06_ev": 2.8, "below_conduction_edge_in_hse06_ev": 1.84, "above_valence_edge_in_r2scan_ev": 1.98}, {"charges": "−2/−3", "above_valence_edge_in_hse06_ev": 1.99, "below_conduction_edge_in_hse06_ev": 2.64, "above_valence_edge_in_r2scan_ev": 1.48}, {"charges": "−1/−3", "above_valence_edge_in_hse06_ev": 2.4, "below_conduction_edge_in_hse06_ev": 2.24, "above_valence_edge_in_r2scan_ev": 1.73}], "vertical_levels": [{"from_charge": "+1", "to_charge": "0", "above_valence_edge_in_hse06_ev": 3.39, "below_conduction_edge_in_hse06_ev": 1.25}, {"from_charge": "0", "to_charge": "+1", "above_valence_edge_in_hse06_ev": 0.29, "below_conduction_edge_in_hse06_ev": 4.35}, {"from_charge": "0", "to_charge": "−1", "above_valence_edge_in_hse06_ev": 3.77, "below_conduction_edge_in_hse06_ev": 0.86}, {"from_charge": "−2", "to_charge": "−3", "above_valence_edge_in_hse06_ev": 3.66, "below_conduction_edge_in_hse06_ev": 0.98}], "u_by_charge_in_hse06_ev": {"0": 0.12, "−1": 1.03, "−2": -0.8}, "states_in_hse06": [{"charge": "+1", "unpaired_electrons": 2, "carriers": "on or beside the defect", "lowest_of_the_charges_tried_at_fermi_levels": "below 1.65 eV", "formation_energy_in_hse06_ev": 1.76, "formation_energy_in_r2scan_ev": 2.15, "correction_included_in_hse06_ev": 0.17, "bonds_of_the_added_N": "N at 1.25, Si at 1.73, Hf at 2.32 Å", "N_atoms_that_moved_over_1.2_angstrom_and_may_have_moved_the_defect": 2, "new_bonds_between_anions": ["N31–N111 at 1.25 Å"], "atoms_with_most_spin": [{"atom": "N31", "spin": 1.14, "from_the_added_atom_angstrom": 1.3, "bonds": "N at 1.25, Si at 1.99 Å"}, {"atom": "N111", "spin": 0.5}], "other_minima": [{"uncorrected_energy_over_this_in_hse06_ev": 0.05, "unpaired_electrons": 0}], "unpaired_electrons_tried_in_either_method": [0, 2], "starts": {"HSE06": 3, "r²SCAN": 33}, "largest_force_ev_per_angstrom": 0.038, "relaxed_positions_of_atoms_that_moved_over_0.15_angstrom": {"Hf7": [5.06, 3.0, 7.06], "Hf9": [5.78, 2.93, 0.07], "Hf17": [3.42, 2.93, 2.28], "N21": [7.19, 2.75, 9.29], "N31": [1.94, 2.55, 6.69], "O44": [2.71, 1.61, 4.09], "O57": [4.31, 2.17, 8.79], "O62": [2.41, 10.96, 5.57], "O63": [3.95, 3.51, 5.52], "O65": [4.64, 1.07, 6.3], "O68": [3.17, 10.1, 2.5], "O71": [3.6, 3.2, 0.24], "O72": [1.46, 2.64, 1.91], "O75": [4.29, 1.2, 2.0], "O78": [3.57, 6.36, 1.89], "O80": [0.83, 3.4, 4.73], "O81": [4.76, 11.24, 4.15], "O84": [2.72, 4.5, 3.66], "Si93": [2.36, 3.94, 5.33], "Si96": [2.75, 9.56, 6.42], "Si98": [4.46, 11.04, 2.5], "Si102": [10.49, 2.35, 8.15], "Si109": [3.56, 0.66, 5.13], "N111": [1.26, 2.71, 7.73]}}, {"charge": "0", "unpaired_electrons": 1, "carriers": "on or beside the defect", "lowest_of_the_charges_tried_at_fermi_levels": "above 1.65 eV and below 1.77 eV", "formation_energy_in_hse06_ev": 3.42, "formation_energy_in_r2scan_ev": 3.23, "bonds_of_the_added_N": "N at 1.31, Si at 1.67, Hf at 2.15 Å", "N_atoms_that_moved_over_1.2_angstrom_and_may_have_moved_the_defect": 1, "new_bonds_between_anions": ["N31–N111 at 1.31 Å"], "atoms_with_most_spin": [{"atom": "N31", "spin": 0.54, "from_the_added_atom_angstrom": 1.3, "bonds": "N at 1.31, Si at 1.86, Hf at 2.77 Å"}, {"atom": "N111", "spin": 0.3}], "unpaired_electrons_tried_in_either_method": [1, 3], "starts": {"HSE06": 1, "r²SCAN": 30}, "largest_force_ev_per_angstrom": 0.026, "relaxed_positions_of_atoms_that_moved_over_0.15_angstrom": {"Hf7": [5.02, 3.06, 7.08], "Hf9": [5.71, 2.97, 0.0], "Hf19": [2.62, 3.37, 9.24], "N21": [7.22, 2.76, 9.29], "N26": [2.1, 5.4, 6.25], "N31": [2.25, 2.88, 6.99], "O44": [2.67, 1.63, 4.16], "O47": [4.1, 4.54, 8.09], "O57": [4.43, 2.21, 8.87], "O62": [2.39, 10.98, 5.62], "O63": [4.01, 3.58, 5.49], "O65": [4.6, 1.1, 6.36], "O71": [3.55, 3.2, 0.19], "O72": [1.44, 2.58, 1.9], "O75": [4.25, 1.22, 2.04], "O78": [3.55, 6.36, 1.88], "O81": [4.74, 11.26, 4.19], "O84": [2.68, 4.48, 3.65], "Si93": [2.37, 3.9, 5.44], "Si98": [4.43, 11.06, 2.53], "Si109": [3.53, 0.68, 5.18], "N111": [1.21, 2.7, 7.76]}}, {"charge": "−1", "unpaired_electrons": 0, "carriers": "on or beside the defect", "lowest_of_the_charges_tried_at_fermi_levels": "above 1.77 eV and below 2.40 eV", "formation_energy_in_hse06_ev": 5.18, "formation_energy_in_r2scan_ev": 4.41, "correction_included_in_hse06_ev": 0.05, "bonds_of_the_added_N": "N at 1.47, Si at 1.72, Hf at 2.12 Å", "N_atoms_that_moved_over_1.2_angstrom_and_may_have_moved_the_defect": 1, "new_bonds_between_anions": ["N31–N111 at 1.47 Å"], "other_minima": [{"uncorrected_energy_over_this_in_hse06_ev": 0.82, "unpaired_electrons": 0}], "unpaired_electrons_tried_in_either_method": [0, 2], "starts": {"HSE06": 2, "r²SCAN": 35}, "largest_force_ev_per_angstrom": 0.022, "relaxed_positions_of_atoms_that_moved_over_0.15_angstrom": {"Hf6": [0.43, 8.7, 8.79], "Hf14": [4.07, 0.0, 9.26], "N24": [4.65, 9.79, 10.28], "N31": [1.1, 2.89, 7.46], "N34": [3.92, 9.97, 7.68], "O52": [7.99, 5.68, 8.76], "O53": [10.59, 1.57, 9.26], "O57": [4.39, 2.14, 9.15], "O59": [2.2, 0.17, 9.95], "O70": [10.16, 1.26, 1.39], "O72": [1.38, 2.67, 1.83], "O73": [0.26, 10.79, 8.03], "O77": [7.42, 1.43, 5.35], "O85": [9.48, 3.86, 8.26], "O86": [-0.15, 10.02, 10.42], "O90": [9.46, 1.57, 7.01], "Si95": [1.06, 0.63, 8.94], "Si102": [10.37, 2.54, 7.97], "N111": [1.93, 1.86, 8.11]}}, {"charge": "−2", "unpaired_electrons": 1, "carriers": "on or beside the defect", "formation_energy_in_hse06_ev": 7.98, "formation_energy_in_r2scan_ev": 6.39, "correction_included_in_hse06_ev": 0.3, "bonds_of_the_added_N": "Si at 1.72, Si at 1.78, Hf at 2.36 Å", "N_atoms_that_moved_over_1.2_angstrom_and_may_have_moved_the_defect": 1, "atoms_with_most_spin": [{"atom": "N111", "spin": 0.67}, {"atom": "O63", "spin": 0.25, "from_the_added_atom_angstrom": 2.2, "bonds": "Si at 1.64, Hf at 2.09 Å"}], "unpaired_electrons_tried_in_either_method": [1], "starts": {"HSE06": 1, "r²SCAN": 25}, "largest_force_ev_per_angstrom": 0.015, "relaxed_positions_of_atoms_that_moved_over_0.15_angstrom": {"Hf2": [10.55, 3.15, 1.07], "Hf4": [1.75, 9.12, 3.38], "Hf5": [1.16, 0.93, 3.76], "Hf7": [5.23, 3.02, 7.33], "Hf14": [4.2, 0.12, 8.83], "N24": [4.59, 9.95, 10.03], "N29": [9.17, 3.5, 5.35], "N31": [1.11, 3.1, 7.76], "N34": [3.73, 9.96, 7.44], "N37": [10.16, 0.87, 4.53], "N40": [1.38, 8.56, 6.8], "O43": [7.46, 5.16, 2.11], "O44": [3.04, 1.77, 3.99], "O47": [4.05, 4.48, 8.05], "O49": [7.07, 3.34, 3.95], "O55": [7.23, 5.68, 4.83], "O56": [7.11, 2.64, 1.35], "O60": [0.81, 3.6, 10.42], "O62": [1.92, 10.69, 5.16], "O63": [4.99, 3.06, 5.25], "O65": [4.98, 0.96, 6.6], "O68": [3.06, 10.59, 2.71], "O70": [9.61, 1.42, 1.26], "O72": [1.33, 2.19, 2.12], "O77": [7.64, 1.36, 5.47], "O81": [4.99, 11.72, 4.2], "O83": [10.19, 3.91, 2.83], "O84": [2.56, 4.6, 3.28], "O89": [0.45, 10.61, 2.87], "Si96": [2.58, 9.63, 6.26], "Si97": [9.19, 1.81, 5.5], "Si109": [4.16, 1.65, 5.23], "Si110": [7.55, 4.14, 5.28], "N111": [3.12, 2.53, 6.39]}}, {"charge": "−3", "unpaired_electrons": 0, "lowest_of_the_charges_tried_at_fermi_levels": "above 2.40 eV", "formation_energy_in_hse06_ev": 9.97, "formation_energy_in_r2scan_ev": 7.86, "correction_included_in_hse06_ev": 0.86, "bonds_of_the_added_N": "Si at 1.66, Si at 1.69, Hf at 2.32 Å", "other_minima": [{"uncorrected_energy_over_this_in_hse06_ev": 0.12, "unpaired_electrons": 0}], "unpaired_electrons_tried_in_either_method": [0], "starts": {"HSE06": 2, "r²SCAN": 15}, "largest_force_ev_per_angstrom": 0.036, "relaxed_positions_of_atoms_that_moved_over_0.15_angstrom": {"Hf2": [10.6, 3.2, 1.21], "Hf3": [9.62, 10.36, 3.99], "Hf4": [1.79, 9.23, 3.38], "Hf5": [1.22, 1.18, 4.22], "Hf7": [5.33, 3.0, 7.47], "Hf14": [4.31, 0.05, 8.74], "Hf15": [10.76, 5.28, 9.63], "Hf16": [6.55, 11.12, 5.49], "Hf20": [7.3, 9.13, 2.16], "N24": [4.72, 9.9, 9.94], "N29": [9.01, 3.6, 5.4], "N31": [0.93, 3.42, 7.91], "N34": [3.82, 9.88, 7.39], "N35": [10.15, 5.99, 4.73], "N36": [5.76, 10.28, 1.64], "N37": [10.1, 1.01, 4.63], "N40": [1.4, 8.54, 6.82], "O44": [3.36, 1.65, 3.95], "O45": [8.65, 0.4, 9.62], "O46": [7.54, 9.69, -0.02], "O47": [3.93, 4.32, 8.04], "O49": [6.79, 3.45, 4.13], "O51": [7.5, 10.34, 3.72], "O52": [8.11, 5.65, 8.92], "O58": [5.73, 4.61, 10.52], "O59": [2.4, 0.43, 9.38], "O60": [0.85, 3.6, 10.56], "O62": [1.99, 10.65, 5.16], "O63": [4.61, 3.33, 5.63], "O70": [9.7, 1.46, 1.17], "O71": [3.42, 3.18, 0.32], "O72": [1.32, 2.3, 2.4], "O74": [9.21, 9.9, 1.97], "O75": [4.52, 1.28, 1.78], "O79": [3.43, 8.68, 5.06], "O80": [0.62, 3.51, 4.97], "O81": [5.18, 11.3, 4.06], "O83": [9.96, 4.02, 2.88], "O84": [2.6, 4.55, 3.28], "O85": [9.43, 3.66, 8.62], "Si93": [1.56, 3.58, 6.33], "Si96": [2.61, 9.59, 6.25], "Si98": [4.62, 11.2, 2.54], "Si102": [10.47, 2.48, 8.21], "Si105": [6.01, 10.52, 0.0], "Si108": [10.17, 4.34, 4.42], "Si109": [3.78, 1.95, 5.5], "N111": [2.24, 2.04, 6.12]}}]}